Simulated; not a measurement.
{"formula": "MgScRhO4", "space_group": "Imma", "property": "Bader charges", "method": {"name": "r²SCAN, with Bader's analysis of the density", "program": "our DFT code", "known_error": "In our tests on over 100 crystals, our DFT code's and VASP's mean charges of an element differed by 0.01 e in the median, and by about 0.3 e at most, in perchlorates, where our DFT code's match a calculation with all the electrons."}, "notes": ["Sites are numbered by element in the order of the structure's list, and are given only where an element's atoms differ by 0.05 e or more.", "A Bader charge is not an oxidation state: in a salt it's usually smaller, and in an alloy it also counts how the atoms share the space.", "Our own script averages the atoms' charges, and gives any maximum of the density on a bond between two like atoms of a non-metal or metalloid to those atoms.", "The remaining notes are on the crystal's structure and ground state.", "In our tests on compounds of Rh, Ir, Pd, Pt or Au with oxygen or a halogen, the gap in r²SCAN was typically 30 to 50% narrower than HSE06's, which may itself be too wide."], "structure": {"cell": {"a": 6.171, "b": 6.168, "c": 8.376}, "sites": [["Mg", "4e", 0, 0.25, 0.6334], ["Sc", "4c", 0.25, 0.25, 0.25], ["Rh", "4a", 0, 0, 0], ["O", "8h", 0, 0.0215, 0.2471], ["O", "8i", 0.2249, 0.25, 0.9969]], "relaxed_in": "r²SCAN", "starting_structure": "a calculated one from the Alexandria database"}, "values": {"mean_charges_e": {"Mg": 1.75, "Sc": 2.08, "Rh": 1.31, "O": -1.28}, "charges_of_unlike_sites_e": {"O1": -1.35, "O2": -1.22}, "mean_basin_volumes_Å3": {"Mg": 5.4, "Sc": 8.1, "Rh": 12.0, "O": 13.6}}, "ground_state": {"method": "r²SCAN", "program": "our DFT code", "energy_above_hull_meV_per_atom": 9, "magnetic_order": "none"}, "run_times": {"this_property": ["Our DFT code, r²SCAN single point with Bader charges (14 atoms, 6×6×6 k-mesh): 14 s on 4 vCPUs (AMD EPYC)."]}}